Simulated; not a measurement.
{"formula": "RbNiPS4", "space_group": "I4/mcm", "property": "electric field gradients and quadrupole couplings", "method": {"name": "r²SCAN+rVV10", "program": "our DFT code", "known_error": "In our tests on 74 crystals, 83 quadrupole couplings of various elements lay typically 10% from the measured ones, and within 25% four times in five, though small ones can be far off."}, "notes": ["The gradients are for atoms at rest. Vzz is the tensor's principal value of largest size. A coupling is the size of eQVzz/h, for the isotope's tabulated quadrupole moment Q (Stone, IAEA, INDC(NDS)-0833, 2021).", "The gradient at Ni is less sure than the known error says. In our repeats of gradients over 0.3 × 10²¹ V/m² that passed our other checks, our DFT code's and VASP's sizes differed by over a quarter at 17 of 48 sites of Ni and 12 of 44 of Ir, against 4% of all others.", "The remaining notes are on the crystal's structure and ground state.", "The gap in r²SCAN+rVV10 is typically 20 to 30% too narrow, by our tests."], "structure": {"cell": {"a": 8.029, "c": 11.797}, "sites": [["Rb", "4a", 0, 0, 0.25], ["Ni", "4d", 0, 0.5, 0], ["P", "4b", 0, 0.5, 0.25], ["S", "16l", 0.1344, 0.6344, 0.1342]], "relaxed_in": "r²SCAN+rVV10", "starting_structure": "a calculated one from the Open Quantum Materials Database"}, "values": {"sites": {"Rb": {"Vzz_1e21_V_per_m2": 3.08, "asymmetry": 0.0, "Vzz_axis": "along c", "isotope": "87Rb", "quadrupole_coupling_size_MHz": 9.93, "highest_NQR_line_MHz": 4.97}, "Ni": {"Vzz_1e21_V_per_m2": -19.3, "asymmetry": 0.05, "isotope": "61Ni", "quadrupole_coupling_size_MHz": 75.7, "highest_NQR_line_MHz": 37.9}, "P": {"Vzz_1e21_V_per_m2": -0.91, "asymmetry": 0.0}, "S": {"Vzz_1e21_V_per_m2": 15.8, "asymmetry": 0.71, "isotope": "33S", "quadrupole_coupling_size_MHz": 26.5, "highest_NQR_line_MHz": 14.3}}}, "ground_state": {"method": "r²SCAN+rVV10", "program": "our DFT code", "energy_above_hull_meV_per_atom": 27, "magnetic_order": "none"}, "run_times": {"this_property": ["Our DFT code, r²SCAN+rVV10 single point with electric field gradients (14 atoms, 5×5×5 k-mesh): 27 s on 4 vCPUs (Intel Xeon)."]}}